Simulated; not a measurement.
{"formula": "BiW4O12", "space_group": "Fmmm", "property": "electric field gradients and quadrupole couplings", "method": {"name": "r²SCAN+U (U = 3 eV on W)", "program": "dft", "known_error": "In our tests on 74 crystals, none a known magnet or with a U, 83 quadrupole couplings lay typically 10% from the measured ones, but small ones can be far off, and in four salts with nearly degenerate d orbitals Fe's Mössbauer splittings were mostly 1.6 to 3 times too large."}, "notes": ["The gradients are for atoms at rest. Vzz is the tensor's principal value of largest size. A coupling is the size of eQVzz/h, for the isotope's tabulated quadrupole moment Q (Stone, IAEA, INDC(NDS)-0833, 2021, and for Bi arXiv:2503.19488). A site's number counts its element's sites in the structure's order. The gradients are calculated with harder PAW data than usual, which can change the gradients at elements other than Bi by about a tenth.", "Spin–orbit coupling is left out, which can move the gradients at and beside Bi and W. In our tests it moved some heavy elements' by next to nothing, and Bi's in Bi₂Se₃ by over half.", "The gradients are those of the magnetic state, whose order, uneven filling of the orbitals or slight distortion can give a site a gradient or an asymmetry that the structure's symmetry forbids. Where it makes a site's atoms differ, the largest is given. An NQR line leaves out the hyperfine field of that order, which would split it.", "The remaining notes are on the crystal's structure and ground state.", "The magnetic orders were compared without spin–orbit coupling, which is strong on W, and can change which is lowest.", "r²SCAN+U can choose the wrong magnetic order, or give one to a crystal that really has none.", "A U can give moments to a compound with one d electron that really has none, as it does the metal SrVO₃, and VO₂, whose ions really pair.", "With a U, an order of the d orbitals can distort a crystal far more than it really does."], "caution": "The crystal's structure or ground state is in some doubt; see the notes after the results.", "structure": {"cell": {"a": 7.527, "b": 10.849, "c": 11.085}, "sites": [["Bi", "4a", 0, 0, 0], ["W", "8d", 0.25, 0, 0.25], ["W", "8e", 0.25, 0.25, 0], ["O", "8h", 0, 0.2804, 0], ["O", "8i", 0, 0, 0.278], ["O", "32p", 0.2096, 0.1248, 0.1203]], "relaxed_in": "r²SCAN+U (U = 3 eV on W)", "starting_structure": "a calculated one from the Alexandria database"}, "values": {"sites": {"Bi": {"Vzz_1e21_V_per_m2": 6.53, "asymmetry": 0.7, "Vzz_axis": "along b", "isotope": "209Bi", "quadrupole_coupling_size_MHz": 66.6, "highest_NQR_line_MHz": 10.7}, "W1": {"Vzz_1e21_V_per_m2": -11.8, "asymmetry": 0.34}, "W2": {"Vzz_1e21_V_per_m2": -5.87, "asymmetry": 0.7}, "O1": {"Vzz_1e21_V_per_m2": 2.88, "asymmetry": 0.45, "isotope": "17O", "quadrupole_coupling_size_MHz": 1.78, "highest_NQR_line_MHz": 0.516}, "O2": {"Vzz_1e21_V_per_m2": 1.61, "asymmetry": 0.5, "isotope": "17O", "quadrupole_coupling_size_MHz": 0.994, "highest_NQR_line_MHz": 0.285}, "O3": {"Vzz_1e21_V_per_m2": -4.04, "asymmetry": 0.77, "isotope": "17O", "quadrupole_coupling_size_MHz": 2.5, "highest_NQR_line_MHz": 0.687}}}, "ground_state": {"method": "r²SCAN+U", "program": "dft", "energy_above_hull_meV_per_atom": 81, "magnetic_order": "antiferromagnetic"}, "notes_on_the_results": {"notes": ["By Löwdin's projections, Bi's p orbital along the axis of Vzz holds 0.48 electrons, and the two across it 0.50 each on average. These counts move charge from anions to cations, so they compare only between sites with like neighbours, and to about 0.03 electron. In our tests an imbalance of under 0.2 electron followed the gradient poorly.", "At W1, W2, O1, O2 and O3, a coarser mesh of k-points may change the gradient by up to a quarter, or by 0.04 × 10²¹ V/m² where it is small.", "The remaining notes are on the crystal's structure and ground state.", "The crystal's relaxation began in space group I4/mmm with 17 atoms in the primitive cell, and didn't keep that symmetry.", "The electrons with a U may settle in several states, and this is the lowest that a search found in this cell.", "The crystal comes out as a metal with its U, which suits insulators: a U favours moments, and an order of charges or orbitals that would open a gap can be missed."]}, "run_times": {"this_property": ["r²SCAN+U single point with electric field gradients, 2 runs (34 atoms, spin-polarised, 800 eV cutoff): 3.2 min (128 k-points) and 6.9 min (240 k-points) on 16 vCPUs (Intel Xeon).", "r²SCAN+U single point (34 atoms, 200 k-points, spin-polarised): 3.0 min on 16 vCPUs (Intel Xeon).", "Together these used 3.5 vCPU-hours."]}}